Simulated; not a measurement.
{"material": "amorphous Ho₀.₇Ta₀.₃O₁.₈ on 4H-SiC", "family": "amorphous insulators on GaN and silicon carbide", "design": {"channel": "4H-SiC", "host": "Ho", "guest": "Ta", "share": 0.3, "nitrogen": 0}, "what": "one periodic stack of amorphous Ho₀.₇Ta₀.₃O₁.₈ and 4H-SiC(0001), with two interfaces", "formula": "Ho21Ta9C120H24O66Si120", "method": "Quenched from the melt with the learned potential PET-MAD, and partly relaxed in r²SCAN (our DFT code) with the channel's inner planes held. The barriers use this stack's line-up, HSE06 edges for the channel, and dielectric-dependent PBE0 edges for the vibrating glass. The channel is two mirrored halves, whose backs are capped with hydrogen and face each other across a gap.", "check_against_measurements": {"summary": "Barriers for holes were compared with 18 photoemission values from three groups, mostly of simple oxides on GaN. A change of insulator within one group's values was 0.63 eV off, against 1.03 eV for predicting no change, but among the metal oxides alone it was hardly better than predicting no change. Barriers for electrons failed the same check (1.6 eV off, no better than no change), and oxynitrides, the interface's own dipole and the other properties are unchecked.", "properties": {"barrier for holes": {"bar": "missed, with an error in a change of 0.63 eV, where 0.5 was allowed and predicting no change gives 1.03", "least_change_taken_as_resolved": "0.65 eV"}}, "failed": {"barrier for electrons": "an error in a change of 1.63 eV, against a bar of 0.50 and 1.60 for predicting no change"}}, "known_limit": "Against 12 measured cases on GaN and SiC, ten of this method's conduction edges were within about 0.8 eV, as often high as low. MgO's was about 3 eV too low, and that of an oxide of Al and Ti 1.5 eV too high. So a change in the barrier for electrons between insulators was no better than predicting none. Where our DFT code holds a lanthanide's 4f shell in the core, it uses pslibrary's PAW files with an added f projector. That projector was set by agreement with VASP, so a repeat in VASP isn't wholly independent.", "caveats": ["The learned potential treated Ho as Y. DFT has Ho with its 4f shell in the core, so the edges leave out any 4f levels.", "By our own rule, a cell is partly crystallised if its cations' strongest Bragg peak is over half a perfect crystal's. Glassy ones have 0.15 to 0.4 of it, and some lie between.", "The hybrid's gaps of these glasses can miss those of real films by about 2 eV either way. Silica's is 9.9 eV against a measured 8.9 (Afanas'ev and Stesmans, 2000), and MgO's barriers on GaN are 2.3 eV for holes and 0.1 for electrons, against a measured 1.2 and 2.8 (Supardan and colleagues, 2019)."], "quench_ps": 13.8, "partly_crystallised": false, "strongest_bragg_peak_of_the_cations": 0.297, "barriers_ev": {"electrons": 0.311, "holes": 2.596}, "r2scan_gap_at_one_k_point_ev": 2.498, "largest_force_left_ev_angstrom": 0.036, "structure_from_learned_potential": {"lattice_angstrom": [[9.228, 5.328, 0.0], [-9.228, 5.328, 0.0], [0.0, 0.0, 42.792]], "sites_fractional": [["Si", 0.0034, 0.5011, 0.641], ["Si", 0.1644, 0.8352, 0.6397], ["Si", 0.0024, 0.0034, 0.6418], ["Si", 0.1688, 0.3361, 0.6414], ["Si", 0.3307, 0.6671, 0.6406], ["Si", 0.3347, 0.1691, 0.6398], ["Si", 0.5017, 0.4992, 0.6413], ["Si", 0.6674, 0.8348, 0.6401], ["Si", 0.5, 0.0021, 0.6384], ["Si", 0.6669, 0.3337, 0.6409], ["Si", 0.8362, 0.671, 0.6423], ["Si", 0.832, 0.1652, 0.6404], ["C", 0.1666, 0.6684, 0.6253], ["C", 0.3333, 0.0019, 0.6254], ["C", 0.1678, 0.1684, 0.6263], ["C", 0.3353, 0.502, 0.6264], ["C", 0.5001, 0.8339, 0.626], ["C", 0.5014, 0.334, 0.6256], ["C", 0.6677, 0.6679, 0.6267], ["C", 0.8346, 0.0003, 0.6262], ["C", 0.6677, 0.1684, 0.6252], ["C", 0.8345, 0.5019, 0.6272], ["C", 0.9988, 0.8365, 0.6259], ["C", 0.9999, 0.3323, 0.6263], ["Si", 0.1664, 0.6666, 0.5816], ["Si", 0.3332, 0.0004, 0.5813], ["Si", 0.1667, 0.1668, 0.5819], ["Si", 0.3335, 0.5002, 0.5821], ["Si", 0.4999, 0.833, 0.5815], ["Si", 0.5002, 0.3335, 0.5816], ["Si", 0.6669, 0.6669, 0.5821], ["Si", 0.8338, 0.9999, 0.5817], ["Si", 0.6671, 0.1674, 0.5813], ["Si", 0.8335, 0.5006, 0.5823], ["Si", 0.9993, 0.8337, 0.5819], ["Si", 1.0, 0.3331, 0.582], ["C", 0.1667, 0.5, 0.567], ["C", 0.3333, 0.8333, 0.567], ["C", 0.1667, 1.0, 0.567], ["C", 0.3333, 0.3333, 0.567], ["C", 0.5, 0.6667, 0.567], ["C", 0.5, 0.1667, 0.567], ["C", 0.6667, 0.5, 0.567], ["C", 0.8333, 0.8333, 0.567], ["C", 0.6667, 1.0, 0.567], ["C", 0.8333, 0.3333, 0.567], ["C", 0.0, 0.6667, 0.567], ["C", 0.0, 0.1667, 0.567], ["Si", 0.1667, 0.5, 0.5227], ["Si", 0.3333, 0.8333, 0.5227], ["Si", 0.1667, 1.0, 0.5227], ["Si", 0.3333, 0.3333, 0.5227], ["Si", 0.5, 0.6667, 0.5227], ["Si", 0.5, 0.1667, 0.5227], ["Si", 0.6667, 0.5, 0.5227], ["Si", 0.8333, 0.8333, 0.5227], ["Si", 0.6667, 1.0, 0.5227], ["Si", 0.8333, 0.3333, 0.5227], ["Si", 0.0, 0.6667, 0.5227], ["Si", 0.0, 0.1667, 0.5227], ["C", 0.1667, 0.6667, 0.508], ["C", 0.3333, 0.0, 0.508], ["C", 0.1667, 0.1667, 0.508], ["C", 0.3333, 0.5, 0.508], ["C", 0.5, 0.8333, 0.508], ["C", 0.5, 0.3333, 0.508], ["C", 0.6667, 0.6667, 0.508], ["C", 0.8333, 0.0, 0.508], ["C", 0.6667, 0.1667, 0.508], ["C", 0.8333, 0.5, 0.508], ["C", 0.0, 0.8333, 0.508], ["C", 0.0, 0.3333, 0.508], ["Si", 0.1667, 0.6667, 0.4639], ["Si", 0.3333, 0.0, 0.4639], ["Si", 0.1667, 0.1667, 0.4639], ["Si", 0.3333, 0.5, 0.4639], ["Si", 0.5, 0.8333, 0.4639], ["Si", 0.5, 0.3333, 0.4639], ["Si", 0.6667, 0.6667, 0.4639], ["Si", 0.8333, 0.0, 0.4639], ["Si", 0.6667, 0.1667, 0.4639], ["Si", 0.8333, 0.5, 0.4639], ["Si", 0.0, 0.8333, 0.4639], ["Si", 0.0, 0.3333, 0.4639], ["C", 1.0, 0.5, 0.4493], ["C", 0.1667, 0.8333, 0.4493], ["C", 0.0, 0.0, 0.4493], ["C", 0.1667, 0.3333, 0.4493], ["C", 0.3333, 0.6667, 0.4493], ["C", 0.3333, 0.1667, 0.4493], ["C", 0.5, 0.5, 0.4493], ["C", 0.6667, 0.8333, 0.4493], ["C", 0.5, 1.0, 0.4493], ["C", 0.6667, 0.3333, 0.4493], ["C", 0.8333, 0.6667, 0.4493], ["C", 0.8333, 0.1667, 0.4493], ["Si", 1.0, 0.5, 0.405], ["Si", 0.1667, 0.8333, 0.405], ["Si", 0.0, 0.0, 0.405], ["Si", 0.1667, 0.3333, 0.405], ["Si", 0.3333, 0.6667, 0.405], ["Si", 0.3333, 0.1667, 0.405], ["Si", 0.5, 0.5, 0.405], ["Si", 0.6667, 0.8333, 0.405], ["Si", 0.5, 1.0, 0.405], ["Si", 0.6667, 0.3333, 0.405], ["Si", 0.8333, 0.6667, 0.405], ["Si", 0.8333, 0.1667, 0.405], ["C", 0.1667, 0.6667, 0.3903], ["C", 0.3333, 0.0, 0.3903], ["C", 0.1667, 0.1667, 0.3903], ["C", 0.3333, 0.5, 0.3903], ["C", 0.5, 0.8333, 0.3903], ["C", 0.5, 0.3333, 0.3903], ["C", 0.6667, 0.6667, 0.3903], ["C", 0.8333, 0.0, 0.3903], ["C", 0.6667, 0.1667, 0.3903], ["C", 0.8333, 0.5, 0.3903], ["C", 0.0, 0.8333, 0.3903], ["C", 0.0, 0.3333, 0.3903], ["H", 0.1667, 0.6667, 0.3653], ["H", 0.3333, 0.0, 0.3653], ["H", 0.1667, 0.1667, 0.3653], ["H", 0.3333, 0.5, 0.3653], ["H", 0.5, 0.8333, 0.3653], ["H", 0.5, 0.3333, 0.3653], ["H", 0.6667, 0.6667, 0.3653], ["H", 0.8333, 0.0, 0.3653], ["H", 0.6667, 0.1667, 0.3653], ["H", 0.8333, 0.5, 0.3653], ["H", 0.0, 0.8333, 0.3653], ["H", 0.0, 0.3333, 0.3653], ["Si", 0.9954, 0.4937, 0.9998], ["Si", 0.1647, 0.8387, 0.9997], ["Si", 0.0026, 0.0022, 0.0007], ["Si", 0.167, 0.3365, 0.9984], ["Si", 0.3334, 0.6734, 0.9991], ["Si", 0.3308, 0.1667, 0.999], ["Si", 0.4961, 0.5007, 0.9986], ["Si", 0.6709, 0.8314, 0.0002], ["Si", 0.5006, 0.0067, 0.9992], ["Si", 0.6672, 0.3386, 0.999], ["Si", 0.8382, 0.668, 0.0008], ["Si", 0.8282, 0.1621, 0.0003], ["C", 0.1634, 0.668, 0.0132], ["C", 0.333, 0.002, 0.0143], ["C", 0.1683, 0.1713, 0.0142], ["C", 0.332, 0.5038, 0.0136], ["C", 0.5032, 0.8382, 0.0133], ["C", 0.4973, 0.3344, 0.0133], ["C", 0.6662, 0.6633, 0.0143], ["C", 0.834, 0.9993, 0.0149], ["C", 0.6661, 0.1704, 0.0145], ["C", 0.8336, 0.5001, 0.0151], ["C", 0.0003, 0.8358, 0.0157], ["C", 0.9985, 0.3296, 0.0142], ["Si", 0.1659, 0.6669, 0.0582], ["Si", 0.3334, 0.0005, 0.0586], ["Si", 0.1673, 0.168, 0.0586], ["Si", 0.333, 0.5005, 0.0583], ["Si", 0.5006, 0.8344, 0.0582], ["Si", 0.4994, 0.3335, 0.0582], ["Si", 0.6663, 0.6656, 0.0586], ["Si", 0.8334, 0.9998, 0.0589], ["Si", 0.6665, 0.1675, 0.0586], ["Si", 0.8333, 0.4997, 0.0589], ["Si", 0.0001, 0.8337, 0.0592], ["Si", 0.9999, 0.3326, 0.0586], ["C", 0.1667, 0.5, 0.0734], ["C", 0.3333, 0.8333, 0.0734], ["C", 0.1667, 1.0, 0.0734], ["C", 0.3333, 0.3333, 0.0734], ["C", 0.5, 0.6667, 0.0734], ["C", 0.5, 0.1667, 0.0734], ["C", 0.6667, 0.5, 0.0734], ["C", 0.8333, 0.8333, 0.0734], ["C", 0.6667, 1.0, 0.0734], ["C", 0.8333, 0.3333, 0.0734], ["C", 0.0, 0.6667, 0.0734], ["C", 0.0, 0.1667, 0.0734], ["Si", 0.1667, 0.5, 0.1177], ["Si", 0.3333, 0.8333, 0.1177], ["Si", 0.1667, 1.0, 0.1177], ["Si", 0.3333, 0.3333, 0.1177], ["Si", 0.5, 0.6667, 0.1177], ["Si", 0.5, 0.1667, 0.1177], ["Si", 0.6667, 0.5, 0.1177], ["Si", 0.8333, 0.8333, 0.1177], ["Si", 0.6667, 1.0, 0.1177], ["Si", 0.8333, 0.3333, 0.1177], ["Si", 0.0, 0.6667, 0.1177], ["Si", 0.0, 0.1667, 0.1177], ["C", 0.1667, 0.6667, 0.1324], ["C", 0.3333, 0.0, 0.1324], ["C", 0.1667, 0.1667, 0.1324], ["C", 0.3333, 0.5, 0.1324], ["C", 0.5, 0.8333, 0.1324], ["C", 0.5, 0.3333, 0.1324], ["C", 0.6667, 0.6667, 0.1324], ["C", 0.8333, 0.0, 0.1324], ["C", 0.6667, 0.1667, 0.1324], ["C", 0.8333, 0.5, 0.1324], ["C", 0.0, 0.8333, 0.1324], ["C", 0.0, 0.3333, 0.1324], ["Si", 0.1667, 0.6667, 0.1765], ["Si", 0.3333, 0.0, 0.1765], ["Si", 0.1667, 0.1667, 0.1765], ["Si", 0.3333, 0.5, 0.1765], ["Si", 0.5, 0.8333, 0.1765], ["Si", 0.5, 0.3333, 0.1765], ["Si", 0.6667, 0.6667, 0.1765], ["Si", 0.8333, 0.0, 0.1765], ["Si", 0.6667, 0.1667, 0.1765], ["Si", 0.8333, 0.5, 0.1765], ["Si", 0.0, 0.8333, 0.1765], ["Si", 0.0, 0.3333, 0.1765], ["C", 1.0, 0.5, 0.1911], ["C", 0.1667, 0.8333, 0.1911], ["C", 0.0, 0.0, 0.1911], ["C", 0.1667, 0.3333, 0.1911], ["C", 0.3333, 0.6667, 0.1911], ["C", 0.3333, 0.1667, 0.1911], ["C", 0.5, 0.5, 0.1911], ["C", 0.6667, 0.8333, 0.1911], ["C", 0.5, 1.0, 0.1911], ["C", 0.6667, 0.3333, 0.1911], ["C", 0.8333, 0.6667, 0.1911], ["C", 0.8333, 0.1667, 0.1911], ["Si", 1.0, 0.5, 0.2354], ["Si", 0.1667, 0.8333, 0.2354], ["Si", 0.0, 0.0, 0.2354], ["Si", 0.1667, 0.3333, 0.2354], ["Si", 0.3333, 0.6667, 0.2354], ["Si", 0.3333, 0.1667, 0.2354], ["Si", 0.5, 0.5, 0.2354], ["Si", 0.6667, 0.8333, 0.2354], ["Si", 0.5, 1.0, 0.2354], ["Si", 0.6667, 0.3333, 0.2354], ["Si", 0.8333, 0.6667, 0.2354], ["Si", 0.8333, 0.1667, 0.2354], ["C", 0.1667, 0.6667, 0.2501], ["C", 0.3333, 0.0, 0.2501], ["C", 0.1667, 0.1667, 0.2501], ["C", 0.3333, 0.5, 0.2501], ["C", 0.5, 0.8333, 0.2501], ["C", 0.5, 0.3333, 0.2501], ["C", 0.6667, 0.6667, 0.2501], ["C", 0.8333, 0.0, 0.2501], ["C", 0.6667, 0.1667, 0.2501], ["C", 0.8333, 0.5, 0.2501], ["C", 0.0, 0.8333, 0.2501], ["C", 0.0, 0.3333, 0.2501], ["H", 0.1667, 0.6667, 0.2751], ["H", 0.3333, 0.0, 0.2751], ["H", 0.1667, 0.1667, 0.2751], ["H", 0.3333, 0.5, 0.2751], ["H", 0.5, 0.8333, 0.2751], ["H", 0.5, 0.3333, 0.2751], ["H", 0.6667, 0.6667, 0.2751], ["H", 0.8333, 0.0, 0.2751], ["H", 0.6667, 0.1667, 0.2751], ["H", 0.8333, 0.5, 0.2751], ["H", 0.0, 0.8333, 0.2751], ["H", 0.0, 0.3333, 0.2751], ["Ta", 0.6786, 0.1301, 0.8629], ["O", 0.6576, 0.3249, 0.6794], ["Ho", 0.9766, 0.2875, 0.9298], ["O", 0.2391, 0.3313, 0.8077], ["Ho", 0.1768, 0.7111, 0.7105], ["O", 0.3309, 0.5179, 0.7544], ["Ho", 0.8624, 0.8548, 0.7176], ["O", 0.6735, 0.951, 0.8449], ["O", 0.3219, 0.5452, 0.8528], ["Ta", 0.6418, 0.9831, 0.7084], ["O", 0.4413, 0.7576, 0.7991], ["O", 0.1107, 0.5198, 0.9068], ["Ho", 0.6774, 0.9447, 0.7895], ["O", 0.5046, 0.2911, 0.7385], ["Ho", 0.3011, 0.983, 0.8643], ["O", 0.6667, 0.8462, 0.6796], ["O", 0.1171, 0.2898, 0.8781], ["Ta", 0.4674, 0.1438, 0.7088], ["O", 0.8344, 0.3101, 0.7769], ["O", 0.9351, 0.0442, 0.8063], ["O", 0.0166, 0.5008, 0.6789], ["Ta", 0.1531, 0.0143, 0.9298], ["O", 0.7537, 0.6902, 0.8465], ["Ho", 0.516, 0.2025, 0.928], ["O", 0.5407, 0.7314, 0.9075], ["O", 0.7276, 0.7814, 0.7825], ["O", 0.1268, 0.4995, 0.8037], ["Ho", 0.0258, 0.656, 0.9311], ["Ho", 0.5492, 0.7055, 0.8578], ["O", 0.8336, 0.6106, 0.902], ["O", 0.666, 0.6645, 0.729], ["O", 0.3264, 0.6698, 0.6789], ["Ta", 0.3272, 0.5375, 0.7966], ["O", 0.5365, 0.1279, 0.8361], ["O", 0.0503, 0.2762, 0.7392], ["O", 0.8384, 0.6808, 0.6805], ["O", 0.6515, 0.1571, 0.7252], ["Ho", 0.0077, 0.2636, 0.7879], ["O", 0.9578, 0.7651, 0.7986], ["O", 0.1574, 0.853, 0.9612], ["O", 0.3349, 0.6857, 0.9609], ["O", 0.696, 0.3107, 0.8856], ["O", 0.1961, 0.7328, 0.7641], ["O", 0.1741, 0.3349, 0.6793], ["Ho", 0.9495, 0.0731, 0.8619], ["Ta", 0.0682, 0.9674, 0.796], ["O", 0.5417, 0.4847, 0.8838], ["O", 0.5268, 0.0242, 0.7802], ["O", 0.0511, 0.9981, 0.7522], ["O", 0.0228, 0.0085, 0.963], ["O", 0.7374, 0.5086, 0.7732], ["Ho", 0.3229, 0.328, 0.8571], ["O", 0.8157, 0.1499, 0.6788], ["Ho", 0.6273, 0.9519, 0.9317], ["Ta", 0.3343, 0.8731, 0.7905], ["O", 0.8717, 0.2402, 0.8427], ["O", 0.6839, 0.824, 0.9621], ["O", 0.2614, 0.8145, 0.8308], ["O", 0.6624, 0.3472, 0.961], ["O", 0.9096, 0.5314, 0.8442], ["O", 0.5048, 0.0235, 0.9605], ["O", 0.0063, 0.0132, 0.6808], ["O", 0.8534, 0.6706, 0.9627], ["Ho", 0.0811, 0.4684, 0.8571], ["O", 0.9836, 0.4728, 0.9618], ["Ho", 0.6091, 0.2623, 0.7872], ["O", 0.1561, 0.8671, 0.9034], ["O", 0.5055, 0.0109, 0.6772], ["O", 0.5097, 0.4946, 0.6793], ["O", 0.0111, 0.0156, 0.9053], ["O", 0.3221, 0.1546, 0.9598], ["O", 0.1588, 0.8393, 0.6771], ["Ho", 0.6802, 0.6438, 0.9316], ["O", 0.3405, 0.1713, 0.6791], ["O", 0.2664, 0.0139, 0.7905], ["O", 0.626, 0.4124, 0.8272], ["Ho", 0.9728, 0.5651, 0.7827], ["O", 0.945, 0.5492, 0.732], ["O", 0.1688, 0.3459, 0.9591], ["Ho", 0.4601, 0.6207, 0.712], ["Ho", 0.9044, 0.328, 0.7153], ["O", 0.4875, 0.5061, 0.9595], ["O", 0.3271, 0.9856, 0.7274], ["Ho", 0.7072, 0.5001, 0.7156], ["O", 0.7804, 0.9983, 0.7378], ["O", 0.144, 0.0512, 0.8398], ["O", 0.7986, 0.1082, 0.8984], ["O", 0.5139, 0.0253, 0.894], ["O", 0.3142, 0.1554, 0.899], ["O", 0.4861, 0.8334, 0.7285], ["Ho", 0.3262, 0.5419, 0.928], ["Ho", 0.1639, 0.1862, 0.7133], ["O", 0.5112, 0.5604, 0.8115], ["Ta", 0.7387, 0.4936, 0.866], ["Ta", 0.7124, 0.6261, 0.8034], ["O", 0.8135, 0.1436, 0.962]]}, "structure_after_r2scan": {"lattice_angstrom": [[9.228, 5.328, 0.0], [-9.228, 5.328, 0.0], [0.0, 0.0, 42.792]], "sites_fractional": [["Si", 0.0025, 0.4985, 0.6412], ["Si", 0.1644, 0.8336, 0.6405], ["Si", 0.0022, 0.0022, 0.6415], ["Si", 0.1685, 0.3343, 0.6415], ["Si", 0.3311, 0.6653, 0.6413], ["Si", 0.3345, 0.1673, 0.6402], ["Si", 0.5016, 0.498, 0.6417], ["Si", 0.6677, 0.8334, 0.6402], ["Si", 0.5002, 0.0005, 0.6389], ["Si", 0.6664, 0.332, 0.6412], ["Si", 0.8361, 0.669, 0.6423], ["Si", 0.8317, 0.1637, 0.6407], ["C", 0.1666, 0.6668, 0.626], ["C", 0.3333, 0.0002, 0.6259], ["C", 0.168, 0.1672, 0.6264], ["C", 0.3351, 0.5006, 0.6267], ["C", 0.5, 0.8325, 0.6264], ["C", 0.5008, 0.3326, 0.626], ["C", 0.6677, 0.6666, 0.6269], ["C", 0.8343, 0.9992, 0.6263], ["C", 0.6674, 0.1669, 0.6256], ["C", 0.8343, 0.5003, 0.6274], ["C", 0.9993, 0.835, 0.6262], ["C", 0.9996, 0.3307, 0.6265], ["Si", 0.1665, 0.6664, 0.5819], ["Si", 0.3331, 0.0001, 0.5816], ["Si", 0.1668, 0.1666, 0.5819], ["Si", 0.3336, 0.5, 0.5822], ["Si", 0.4998, 0.8327, 0.5817], ["Si", 0.5, 0.3332, 0.5818], ["Si", 0.6669, 0.6666, 0.5822], ["Si", 0.8337, 0.9997, 0.5818], ["Si", 0.6671, 0.1672, 0.5815], ["Si", 0.8334, 0.5001, 0.5824], ["Si", 0.9994, 0.8335, 0.582], ["Si", 0.9998, 0.3327, 0.5821], ["C", 0.1667, 0.5, 0.567], ["C", 0.3333, 0.8333, 0.567], ["C", 0.1667, 1.0, 0.567], ["C", 0.3333, 0.3333, 0.567], ["C", 0.5, 0.6667, 0.567], ["C", 0.5, 0.1667, 0.567], ["C", 0.6667, 0.5, 0.567], ["C", 0.8333, 0.8333, 0.567], ["C", 0.6667, 1.0, 0.567], ["C", 0.8333, 0.3333, 0.567], ["C", 0.0, 0.6667, 0.567], ["C", 0.0, 0.1667, 0.567], ["Si", 0.1667, 0.5, 0.5227], ["Si", 0.3333, 0.8333, 0.5227], ["Si", 0.1667, 1.0, 0.5227], ["Si", 0.3333, 0.3333, 0.5227], ["Si", 0.5, 0.6667, 0.5227], ["Si", 0.5, 0.1667, 0.5227], ["Si", 0.6667, 0.5, 0.5227], ["Si", 0.8333, 0.8333, 0.5227], ["Si", 0.6667, 1.0, 0.5227], ["Si", 0.8333, 0.3333, 0.5227], ["Si", 0.0, 0.6667, 0.5227], ["Si", 0.0, 0.1667, 0.5227], ["C", 0.1667, 0.6667, 0.508], ["C", 0.3333, 0.0, 0.508], ["C", 0.1667, 0.1667, 0.508], ["C", 0.3333, 0.5, 0.508], ["C", 0.5, 0.8333, 0.508], ["C", 0.5, 0.3333, 0.508], ["C", 0.6667, 0.6667, 0.508], ["C", 0.8333, 0.0, 0.508], ["C", 0.6667, 0.1667, 0.508], ["C", 0.8333, 0.5, 0.508], ["C", 0.0, 0.8333, 0.508], ["C", 0.0, 0.3333, 0.508], ["Si", 0.1667, 0.6667, 0.4639], ["Si", 0.3333, 0.0, 0.4639], ["Si", 0.1667, 0.1667, 0.4639], ["Si", 0.3333, 0.5, 0.4639], ["Si", 0.5, 0.8333, 0.4639], ["Si", 0.5, 0.3333, 0.4639], ["Si", 0.6667, 0.6667, 0.4639], ["Si", 0.8333, 0.0, 0.4639], ["Si", 0.6667, 0.1667, 0.4639], ["Si", 0.8333, 0.5, 0.4639], ["Si", 0.0, 0.8333, 0.4639], ["Si", 0.0, 0.3333, 0.4639], ["C", 1.0, 0.5, 0.4493], ["C", 0.1667, 0.8333, 0.4493], ["C", 0.0, 0.0, 0.4493], ["C", 0.1667, 0.3333, 0.4493], ["C", 0.3333, 0.6667, 0.4493], ["C", 0.3333, 0.1667, 0.4493], ["C", 0.5, 0.5, 0.4493], ["C", 0.6667, 0.8333, 0.4493], ["C", 0.5, 1.0, 0.4493], ["C", 0.6667, 0.3333, 0.4493], ["C", 0.8333, 0.6667, 0.4493], ["C", 0.8333, 0.1667, 0.4493], ["Si", 1.0, 0.5, 0.405], ["Si", 0.1667, 0.8333, 0.405], ["Si", 0.0, 0.0, 0.405], ["Si", 0.1667, 0.3333, 0.405], ["Si", 0.3333, 0.6667, 0.405], ["Si", 0.3333, 0.1667, 0.405], ["Si", 0.5, 0.5, 0.405], ["Si", 0.6667, 0.8333, 0.405], ["Si", 0.5, 1.0, 0.405], ["Si", 0.6667, 0.3333, 0.405], ["Si", 0.8333, 0.6667, 0.405], ["Si", 0.8333, 0.1667, 0.405], ["C", 0.1667, 0.6667, 0.3903], ["C", 0.3333, 0.0, 0.3903], ["C", 0.1667, 0.1667, 0.3903], ["C", 0.3333, 0.5, 0.3903], ["C", 0.5, 0.8333, 0.3903], ["C", 0.5, 0.3333, 0.3903], ["C", 0.6667, 0.6667, 0.3903], ["C", 0.8333, 0.0, 0.3903], ["C", 0.6667, 0.1667, 0.3903], ["C", 0.8333, 0.5, 0.3903], ["C", 0.0, 0.8333, 0.3903], ["C", 0.0, 0.3333, 0.3903], ["H", 0.1667, 0.6667, 0.3653], ["H", 0.3333, 0.0, 0.3653], ["H", 0.1667, 0.1667, 0.3653], ["H", 0.3333, 0.5, 0.3653], ["H", 0.5, 0.8333, 0.3653], ["H", 0.5, 0.3333, 0.3653], ["H", 0.6667, 0.6667, 0.3653], ["H", 0.8333, 0.0, 0.3653], ["H", 0.6667, 0.1667, 0.3653], ["H", 0.8333, 0.5, 0.3653], ["H", 0.0, 0.8333, 0.3653], ["H", 0.0, 0.3333, 0.3653], ["Si", 0.9944, 0.492, 0.9998], ["Si", 0.1632, 0.8359, 0.9998], ["Si", 0.003, 0.0015, 0.0001], ["Si", 0.1663, 0.3348, 0.9985], ["Si", 0.3325, 0.6715, 0.999], ["Si", 0.3306, 0.1645, 0.9988], ["Si", 0.4952, 0.499, 0.9987], ["Si", 0.6707, 0.8294, 0.0001], ["Si", 0.5005, 0.0042, 0.999], ["Si", 0.6659, 0.3364, 0.9986], ["Si", 0.8373, 0.6664, 0.0006], ["Si", 0.8274, 0.1607, 0.0002], ["C", 0.1629, 0.6662, 0.0131], ["C", 0.3324, 0.9997, 0.014], ["C", 0.1683, 0.1699, 0.0139], ["C", 0.3313, 0.5024, 0.0135], ["C", 0.5027, 0.8361, 0.0132], ["C", 0.4966, 0.3327, 0.0132], ["C", 0.6657, 0.6618, 0.0142], ["C", 0.8341, 0.9981, 0.0145], ["C", 0.6655, 0.1689, 0.0143], ["C", 0.8326, 0.4984, 0.0149], ["C", 0.9994, 0.8348, 0.0154], ["C", 0.9978, 0.3283, 0.0141], ["Si", 0.1657, 0.6666, 0.0582], ["Si", 0.3332, 0.0, 0.0585], ["Si", 0.1673, 0.1677, 0.0584], ["Si", 0.3328, 0.5002, 0.0582], ["Si", 0.5006, 0.8341, 0.0582], ["Si", 0.4991, 0.3331, 0.0581], ["Si", 0.6663, 0.6653, 0.0586], ["Si", 0.8336, 0.9996, 0.0587], ["Si", 0.6664, 0.1673, 0.0585], ["Si", 0.833, 0.4993, 0.0587], ["Si", 0.9998, 0.8335, 0.059], ["Si", 0.9996, 0.3321, 0.0585], ["C", 0.1667, 0.5, 0.0734], ["C", 0.3333, 0.8333, 0.0734], ["C", 0.1667, 1.0, 0.0734], ["C", 0.3333, 0.3333, 0.0734], ["C", 0.5, 0.6667, 0.0734], ["C", 0.5, 0.1667, 0.0734], ["C", 0.6667, 0.5, 0.0734], ["C", 0.8333, 0.8333, 0.0734], ["C", 0.6667, 1.0, 0.0734], ["C", 0.8333, 0.3333, 0.0734], ["C", 0.0, 0.6667, 0.0734], ["C", 0.0, 0.1667, 0.0734], ["Si", 0.1667, 0.5, 0.1177], ["Si", 0.3333, 0.8333, 0.1177], ["Si", 0.1667, 1.0, 0.1177], ["Si", 0.3333, 0.3333, 0.1177], ["Si", 0.5, 0.6667, 0.1177], ["Si", 0.5, 0.1667, 0.1177], ["Si", 0.6667, 0.5, 0.1177], ["Si", 0.8333, 0.8333, 0.1177], ["Si", 0.6667, 1.0, 0.1177], ["Si", 0.8333, 0.3333, 0.1177], ["Si", 0.0, 0.6667, 0.1177], ["Si", 0.0, 0.1667, 0.1177], ["C", 0.1667, 0.6667, 0.1324], ["C", 0.3333, 0.0, 0.1324], ["C", 0.1667, 0.1667, 0.1324], ["C", 0.3333, 0.5, 0.1324], ["C", 0.5, 0.8333, 0.1324], ["C", 0.5, 0.3333, 0.1324], ["C", 0.6667, 0.6667, 0.1324], ["C", 0.8333, 0.0, 0.1324], ["C", 0.6667, 0.1667, 0.1324], ["C", 0.8333, 0.5, 0.1324], ["C", 0.0, 0.8333, 0.1324], ["C", 0.0, 0.3333, 0.1324], ["Si", 0.1667, 0.6667, 0.1765], ["Si", 0.3333, 0.0, 0.1765], ["Si", 0.1667, 0.1667, 0.1765], ["Si", 0.3333, 0.5, 0.1765], ["Si", 0.5, 0.8333, 0.1765], ["Si", 0.5, 0.3333, 0.1765], ["Si", 0.6667, 0.6667, 0.1765], ["Si", 0.8333, 0.0, 0.1765], ["Si", 0.6667, 0.1667, 0.1765], ["Si", 0.8333, 0.5, 0.1765], ["Si", 0.0, 0.8333, 0.1765], ["Si", 0.0, 0.3333, 0.1765], ["C", 1.0, 0.5, 0.1911], ["C", 0.1667, 0.8333, 0.1911], ["C", 0.0, 0.0, 0.1911], ["C", 0.1667, 0.3333, 0.1911], ["C", 0.3333, 0.6667, 0.1911], ["C", 0.3333, 0.1667, 0.1911], ["C", 0.5, 0.5, 0.1911], ["C", 0.6667, 0.8333, 0.1911], ["C", 0.5, 1.0, 0.1911], ["C", 0.6667, 0.3333, 0.1911], ["C", 0.8333, 0.6667, 0.1911], ["C", 0.8333, 0.1667, 0.1911], ["Si", 1.0, 0.5, 0.2354], ["Si", 0.1667, 0.8333, 0.2354], ["Si", 0.0, 0.0, 0.2354], ["Si", 0.1667, 0.3333, 0.2354], ["Si", 0.3333, 0.6667, 0.2354], ["Si", 0.3333, 0.1667, 0.2354], ["Si", 0.5, 0.5, 0.2354], ["Si", 0.6667, 0.8333, 0.2354], ["Si", 0.5, 1.0, 0.2354], ["Si", 0.6667, 0.3333, 0.2354], ["Si", 0.8333, 0.6667, 0.2354], ["Si", 0.8333, 0.1667, 0.2354], ["C", 0.1667, 0.6667, 0.2501], ["C", 0.3333, 0.0, 0.2501], ["C", 0.1667, 0.1667, 0.2501], ["C", 0.3333, 0.5, 0.2501], ["C", 0.5, 0.8333, 0.2501], ["C", 0.5, 0.3333, 0.2501], ["C", 0.6667, 0.6667, 0.2501], ["C", 0.8333, 0.0, 0.2501], ["C", 0.6667, 0.1667, 0.2501], ["C", 0.8333, 0.5, 0.2501], ["C", 0.0, 0.8333, 0.2501], ["C", 0.0, 0.3333, 0.2501], ["H", 0.1667, 0.6667, 0.2751], ["H", 0.3333, 0.0, 0.2751], ["H", 0.1667, 0.1667, 0.2751], ["H", 0.3333, 0.5, 0.2751], ["H", 0.5, 0.8333, 0.2751], ["H", 0.5, 0.3333, 0.2751], ["H", 0.6667, 0.6667, 0.2751], ["H", 0.8333, 0.0, 0.2751], ["H", 0.6667, 0.1667, 0.2751], ["H", 0.8333, 0.5, 0.2751], ["H", 0.0, 0.8333, 0.2751], ["H", 0.0, 0.3333, 0.2751], ["Ta", 0.6775, 0.1183, 0.863], ["O", 0.6575, 0.3225, 0.6799], ["Ho", 0.9767, 0.2869, 0.9302], ["O", 0.2263, 0.3179, 0.8096], ["Ho", 0.1667, 0.6951, 0.7093], ["O", 0.3387, 0.5046, 0.7551], ["Ho", 0.8647, 0.8518, 0.7163], ["O", 0.6701, 0.939, 0.845], ["O", 0.3181, 0.5348, 0.8547], ["Ta", 0.6441, 0.9789, 0.7091], ["O", 0.4333, 0.7425, 0.7993], ["O", 0.1069, 0.5114, 0.9067], ["Ho", 0.6733, 0.9336, 0.7899], ["O", 0.5087, 0.2892, 0.7388], ["Ho", 0.3017, 0.9754, 0.8638], ["O", 0.668, 0.8429, 0.68], ["O", 0.1137, 0.2766, 0.8794], ["Ta", 0.4685, 0.1411, 0.7092], ["O", 0.8361, 0.3056, 0.7772], ["O", 0.9278, 0.031, 0.8063], ["O", 0.014, 0.4955, 0.6792], ["Ta", 0.1527, 0.0027, 0.9295], ["O", 0.7509, 0.6765, 0.847], ["Ho", 0.5139, 0.1925, 0.9282], ["O", 0.5414, 0.7241, 0.9074], ["O", 0.6986, 0.7559, 0.7851], ["O", 0.1245, 0.4897, 0.8034], ["Ho", 0.0243, 0.6496, 0.9307], ["Ho", 0.5476, 0.6928, 0.8581], ["O", 0.8318, 0.6002, 0.9027], ["O", 0.6707, 0.664, 0.7293], ["O", 0.3269, 0.6657, 0.6798], ["Ta", 0.3254, 0.5263, 0.797], ["O", 0.5375, 0.1214, 0.8367], ["O", 0.0494, 0.2726, 0.7395], ["O", 0.8388, 0.6768, 0.6807], ["O", 0.6535, 0.1533, 0.7262], ["Ho", 0.0043, 0.2528, 0.7882], ["O", 0.949, 0.7545, 0.7981], ["O", 0.1527, 0.8465, 0.9611], ["O", 0.3327, 0.682, 0.9607], ["O", 0.6988, 0.3013, 0.8862], ["O", 0.1915, 0.7199, 0.7626], ["O", 0.1721, 0.3313, 0.6795], ["Ho", 0.9487, 0.0625, 0.8625], ["Ta", 0.0625, 0.9568, 0.7959], ["O", 0.5415, 0.4727, 0.8838], ["O", 0.526, 0.0152, 0.7816], ["O", 0.0471, 0.9908, 0.752], ["O", 0.0263, 0.0107, 0.9622], ["O", 0.736, 0.4997, 0.7728], ["Ho", 0.3192, 0.3207, 0.8578], ["O", 0.8165, 0.1483, 0.6793], ["Ho", 0.6298, 0.9473, 0.9317], ["Ta", 0.3306, 0.8643, 0.7889], ["O", 0.8724, 0.2288, 0.8428], ["O", 0.6828, 0.819, 0.962], ["O", 0.2596, 0.8097, 0.8294], ["O", 0.6585, 0.3423, 0.9606], ["O", 0.9115, 0.5221, 0.8452], ["O", 0.5066, 0.0191, 0.9603], ["O", 0.0059, 0.0121, 0.6806], ["O", 0.8514, 0.6666, 0.9625], ["Ho", 0.0781, 0.4537, 0.8573], ["O", 0.9832, 0.4706, 0.9618], ["Ho", 0.6131, 0.2545, 0.7865], ["O", 0.1684, 0.8581, 0.9036], ["O", 0.5067, 0.0075, 0.678], ["O", 0.5093, 0.4941, 0.6798], ["O", 0.0045, 0.9835, 0.9036], ["O", 0.3233, 0.1497, 0.9595], ["O", 0.1581, 0.8355, 0.6781], ["Ho", 0.6773, 0.6363, 0.9318], ["O", 0.3383, 0.1665, 0.6798], ["O", 0.2598, 0.0015, 0.7899], ["O", 0.6317, 0.4022, 0.8269], ["Ho", 0.9715, 0.5568, 0.7826], ["O", 0.9393, 0.5399, 0.7321], ["O", 0.1676, 0.345, 0.9591], ["Ho", 0.4631, 0.618, 0.713], ["Ho", 0.9025, 0.3219, 0.7157], ["O", 0.4858, 0.5042, 0.9596], ["O", 0.3359, 0.9839, 0.7293], ["Ho", 0.7085, 0.4974, 0.7159], ["O", 0.7827, 0.9923, 0.7385], ["O", 0.1403, 0.0384, 0.8396], ["O", 0.8011, 0.099, 0.8988], ["O", 0.5152, 0.0176, 0.8942], ["O", 0.3114, 0.1457, 0.8987], ["O", 0.4925, 0.8294, 0.7301], ["Ho", 0.325, 0.5392, 0.9283], ["Ho", 0.1603, 0.183, 0.7127], ["O", 0.4991, 0.5344, 0.8145], ["Ta", 0.7399, 0.4832, 0.8669], ["Ta", 0.705, 0.608, 0.8044], ["O", 0.8132, 0.1419, 0.9619]]}, "definitions": "The barrier for holes is the channel's valence edge less the insulator's, and that for electrons is the insulator's conduction edge less the channel's. By our own rule, the glass's valence edge passes over one filled level for every 20 anions, which in oxides usually puts it 0.2 to 0.7 eV under the highest, and with nitrogen can put it further. Its conduction edge passes over up to as many empty levels that are spread over fewer than ten atoms.", "run_times": ["r²SCAN and HSE06 on the channel's crystal in our DFT code (8 atoms): 8 s on 16 vCPUs (Intel Xeon).", "melt, quench and vibrations of the glass with PET-MAD, 6 runs (95 atoms): 1,827 to 1,907 s each on 4 vCPUs (AMD EPYC).", "r²SCAN relaxation of the glass in our DFT code, 6 runs (95 atoms): 103 to 598 s each on 16 vCPUs (AMD EPYC).", "levels of the glass in our DFT code, once with HSE06 and twice with dielectric-dependent PBE0, 6 runs (95 atoms): 207 to 459 s each on 16 vCPUs (AMD EPYC, Intel Xeon).", "melt and quench of the insulator on the channel with PET-MAD, 10 runs (264 atoms): 748 to 2,140 s each on 16 vCPUs (AMD EPYC, Intel Xeon).", "r²SCAN relaxation of the stack in our DFT code, 10 runs (360 atoms): 237 to 390 s each on 16 vCPUs (AMD EPYC, Intel Xeon)."]}